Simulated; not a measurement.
{"formula": "B2O3", "space_group": "Cmc2_1", "property": "surface energy and band edges", "of": {"face": "(1 1 0)", "termination": "BO, with O at 0.34 Å beneath it as cut"}, "method": {"name": "r²SCAN on a slab, with HSE06 for the band edges that are marked so", "program": "dft", "known_error": "In our tests on ten faces, ionisation energies were on average 0.4 eV off in HSE06 and 0.8 in r²SCAN, and up to 1.1 and 1.7 too low (MgO), and seven faces' affinities 0.3 and 0.4 eV off on average, and up to 0.9 and 1.2; the surface energy is untested."}, "notes": ["The band edges are the crystal's own, and leave out the face's states in the gap.", "The cut breaks 10.7 B–O (1.51 Å) bonds per nm², for the two new faces together.", "The slab is bare and stoichiometric. A learned potential (PET-OMat) chose its cut and starting positions, from which r²SCAN relaxed it, with its middle held. A reconstruction may have been missed.", "The remaining notes are on the crystal's structure and ground state.", "The measured crystal that matches it was made under high pressure, and may be only metastable at normal pressure.", "A real form can lie above another if it is made at high pressure or temperature. DFT can also misrank two forms, as r²SCAN puts rutile above anatase, and hcp Co above bcc.", "The gap in r²SCAN is typically 20 to 30% too narrow, by our tests."], "caution": "Some of these results are doubtful; see the notes after them.", "structure": {"cell": {"a": 7.809, "b": 4.617, "c": 4.132}, "sites": [["B", "8b", 0.1651, 0.1591, 0], ["O", "4a", 0, 0.2453, 0.9325], ["O", "8b", 0.2091, 0.1304, 0.3505]], "relaxed_in": "r²SCAN", "starting_structure": "a measured one from the Crystallography Open Database", "slab": {"atoms": 50, "thickness_A": 19.9, "surface_cell": {"a": 4.13, "b": 4.54, "gamma": 90.0}}}, "values": {"surface_energy_J_per_m2": 0.63, "ionisation_energy_eV": 8.32, "electron_affinity_eV": -1.04, "ionisation_energy_hse06_eV": 9.23, "electron_affinity_hse06_eV": -1.4, "gap_at_face_eV": 7.46, "empty_surface_states_below_conduction_bottom_eV": 1.9, "tensile_surface_stress_averaged_over_directions_N_per_m": -1.4, "outer_atoms_move_out_from_slab_middle_A": {"B": -0.34, "O": -0.07}}, "measured": ["Measured on B2O3 (phase not stated): mean surface energy 0.096 J/m² (solid)."], "ground_state": {"method": "r²SCAN", "program": "dft", "energy_above_hull_meV_per_atom": 11, "magnetic_order": "none"}, "notes_on_the_results": {"notes": ["The lowest of the face's empty states lies only 0.86 eV under the vacuum level, and so may reach well outside the face.", "The gap is wider than any in our tests, so the band edges may be off by more than in those.", "The remaining notes are on the crystal's structure and ground state.", "The crystal lies 11 meV per atom above another structure of this formula, a measured one (COD 1510796) in space group P3_121."]}, "run_times": {"this_property": ["The learned potential PET-OMat, first guess at the structure, which DFT may not use (10 atoms): 8 s on 4 vCPUs (Intel Xeon).", "The learned potential PET-OMat, screening and relaxations of candidate slabs, 3 runs (at most 128 atoms): from 97 s (1 face) to 9.7 min (12 faces) on 16 vCPUs (AMD EPYC), summing to 13 min.", "r²SCAN relaxation in a fixed cell, 3 runs (cell with vacuum, 5 steps): from 14 s to 33 s (both of those: 30 atoms, 16 k-points) on 4 vCPUs, summing to 74 s.", "r²SCAN single point, 6 runs: from 4 s (10 atoms, 175 k-points) to 44 s (50 atoms, 15 k-points, cell with vacuum) on 4 vCPUs, summing to 1.8 min.", "r²SCAN relaxation in a fixed cell, 3 runs (cell with vacuum): from 18 s (50 atoms, 16 k-points, 4 steps) to 26 s (80 atoms, 12 k-points, 5 steps) on 16 vCPUs (Intel Xeon), summing to 66 s.", "r²SCAN single point, 2 runs (cell with vacuum): 20 s (80 atoms, 15 k-points) and 28 s (50 atoms, 25 k-points) on 16 vCPUs (Intel Xeon).", "r²SCAN single point, 4 runs (cell with vacuum): from 13 s (30 atoms, 9 k-points) to 47 s (50 atoms, 25 k-points) on 4 vCPUs (Intel Xeon), summing to 95 s.", "r²SCAN single point with band energies, 3 runs (cell with vacuum): from 31 s (50 atoms, 25 k-points, bands at 33 k-points) to 51 s (80 atoms, 15 k-points, bands at 26 k-points) on 16 vCPUs (Intel Xeon), summing to 2.0 min.", "r²SCAN single point with band energies, 2 runs (10 atoms, bands at 1 k-point): 7 s (64 k-points) and 7 s (90 k-points) on 4 vCPUs (Intel Xeon).", "HSE06 single point with band energies (10 atoms, 64 k-points, bands at 4 k-points): 6 s on 16 vCPUs (AMD EPYC).", "HSE06 single point, 3 runs (cell with vacuum): from 15 s (30 atoms, 9 k-points) to 43 s (50 atoms, 6 k-points) on 16 vCPUs (Intel Xeon), summing to 80 s.", "Together these used 5.2 vCPU-hours.", "These runs were for 3 cuts of its faces together."]}}